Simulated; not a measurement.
{"formula": "PbCrPuO6", "space_group": "P-31c", "property": "a calculation that gave no result", "of": {"calculation": "a fit to the energies of spin orders", "settings": {"transition": "Curie"}}, "method": {"name": "a fit to the energies of spin orders, for the crystal as relaxed in r²SCAN+U (U = 1 eV on Cr and 1 eV on Pu)", "program": "The DFT code for the ground state"}, "notes": ["The remaining notes are on the crystal's structure and ground state.", "In our tests on oxides, the gap in r²SCAN with a U missed measured ones by 0.5 eV on average, and was about as often too wide as too narrow.", "With spin–orbit coupling a gap in r²SCAN+U is usually too narrow, so it needn't be nearer the real one than the gap without.", "r²SCAN+U can choose the wrong magnetic order, or give one to a crystal that really has none."], "caution": "The crystal's structure or ground state is in some doubt; see the notes after the results.", "structure": {"cell": {"a": 5.284, "c": 10.749}, "sites": [["Pb", "2b", 0, 0, 0], ["Cr", "2c", "1/3", "2/3", 0.25], ["Pu", "2d", "2/3", "1/3", 0.25], ["O", "12i", 0.0062, 0.3712, 0.1492]], "relaxed_in": "r²SCAN+U (U = 1 eV on Cr and 1 eV on Pu)", "starting_structure": "a calculated one from the Alexandria database"}, "ground_state": {"method": "r²SCAN+U", "program": "dft", "energy_above_hull_meV_per_atom": 248, "magnetic_order": "ferromagnetic", "kind_of_order_is_decided_in_this_method": false}, "notes_on_the_results": {"notes": ["The calculation in r²SCAN+U (U = 1 eV on Cr and 1 eV on Pu) gave no ordering temperature. The couplings were to be fitted to the energies of collinear orders. 12 runs were made, in cells of up to 36 atoms, of which 7 are left out, for moments that changed their sizes or directions. The k-meshes have 40 to 75 points. That leaves too few to fix the couplings, so there are no values. Spins that turn over or change size with their order don't follow a Heisenberg model.", "The remaining notes are on the crystal's structure and ground state.", "The ground state's moments on plutonium are the spins alone, without the orbital moments that spin–orbit coupling brings. The real moments on plutonium, and their order, may be quite different, or they may vanish.", "The magnetic order is undecided, since the lowest states are too close to rank with confidence.", "The gap depends on the order: in r²SCAN+U and on the same k-points, another state, with opposed spins and no net moment, has a gap that is 0.09 eV wider."]}, "run_times": {"this_calculation": ["r²SCAN+U single point, 5 runs (18 atoms, 75 k-points, spin-polarised): 69 s to 2.6 min each on 4 vCPUs (Intel Xeon), summing to 9.0 min.", "r²SCAN+U single point, 7 runs (36 atoms, 40 k-points, spin-polarised): 49 s to 3.0 min each on 16 vCPUs (Intel Xeon), summing to 11 min.", "Together these used 3.5 vCPU-hours."]}}